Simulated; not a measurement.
{"formula": "NaMoSi2O6", "space_group": "C2/c", "property": "relaxed structure and formation energy", "method": {"name": "r²SCAN+U (U = 2.7 eV on Mo)", "program": "our DFT code", "known_error": "On oxides and halides with a U in our tests, it missed measured formation enthalpies by 0.03 eV per atom and volumes by 1% on average. Its competing phases and elements may have used any of our builds. Put on one zero, their energies agreed within 0.13 meV per atom in nine of ten, but about one magnetic run in fifty ended in another state."}, "notes": ["A learned potential took the relaxation's first steps, and DFT finished it. No distortion of lower symmetry was looked for, except any that an order of spins or orbitals brings, so the crystal may be unstable against one.", "The hull is built from a list of measured and predicted phases of these elements, in the same method. Most of those were relaxed by a learned potential and then loosely by DFT, which in a few left the potential's cell as it was.", "The energies of the metals with a U, and of O₂, F₂ and Cl₂, each have a shift that is fitted to measured formation enthalpies.", "A label such as O1 counts that element's sites, in the structure's order.", "The formation energy is relative to bcc Na, Mo's fitted energy, diamond Si and O₂'s fitted energy.", "Our list of phases has no other structure of this formula, so none was compared.", "In r²SCAN+U, our DFT code puts Mo₂O₃, of which our lists have no measured sample, 0.2 eV per Mo below a mixture of Mo and MoO₂, with the metal at its fitted energy. VASP, whose U acts on other orbitals, puts it 0.1 eV above. So the energy of a reaction in which trivalent Mo changes its valence is unsure by a few tenths of an eV per Mo, which can bear on the energy above the hull. The U also works against Mo–Mo bonds, and removes the pairs of MoO₂'s measured structure.", "Its gap is called direct or indirect in the zone of the magnetic cell, which is twice as large as the crystal's primitive cell and folds its bands.", "The gap in r²SCAN+U may be too narrow, but a U on Mo or W can also open a gap in a crystal that is really a metal.", "r²SCAN+U can choose the wrong magnetic order, or give one to a crystal that really has none."], "structure": {"cell": {"a": 9.697, "b": 9.366, "c": 4.95, "beta": 98.33}, "sites": [["Na", "4e", 0, 0.0863, 0.25], ["Mo", "4e", 0, 0.7214, 0.25], ["Si", "8f", 0.2038, 0.4086, 0.2875], ["O", "8f", 0.1193, 0.2811, 0.1352], ["O", "8f", 0.1306, 0.1109, 0.6643], ["O", "8f", 0.1548, 0.4429, 0.5977]], "relaxed_in": "r²SCAN+U (U = 2.7 eV on Mo)", "before_relaxation": {"source": "a calculated one from the Alexandria database", "space_group": "C2/c", "cell": {"a": 9.821, "b": 9.547, "c": 5.006, "beta": 98.23}, "sites": [["Na", "4e", 0, 0.0868, 0.25], ["Mo", "4e", 0, 0.7198, 0.25], ["Si", "8f", 0.2042, 0.409, 0.2875], ["O", "8f", 0.1189, 0.2831, 0.1367], ["O", "8f", 0.1309, 0.1108, 0.6652], ["O", "8f", 0.1551, 0.4433, 0.5979]]}}, "values": {"formation_energy_eV_per_atom": -2.617, "energy_above_hull_meV_per_atom": 65, "band_gap_eV": 3.69, "gap_is_direct": false, "least_direct_gap_eV": 3.71, "density_g_per_cm3": 4.05, "volume_Å3_per_atom": 11.12, "magnetic_order": "antiferromagnetic", "kind_of_order_is_decided_in_this_method": true, "net_moment_μB_per_formula_unit": 0.0, "dimensions_of_bonding": 3, "is_polar": false, "nearest_neighbours_Å": {"Si–O": 1.58, "Mo–O": 2.08, "Na–O": 2.26}, "neighbours": {"Na": "6 O (2 at 2.26, 2 at 2.28 and 2 at 2.31 Å) [NaO₆ octahedron, angles 73 to 106°]", "Mo": "6 O (2 at 2.08, 2 at 2.10 and 2 at 2.35 Å) [MoO₆ octahedron, uneven bonds, angles 83 to 98°]", "Si": "4 O at 1.58 to 1.71 Å [SiO₄ tetrahedron, angles 105 to 115°]", "O1": "1 Si at 1.58 Å, 1 Mo at 2.08 Å and 1 Na at 2.28 Å", "O2": "1 Si at 1.60 Å, 1 Mo at 2.10 Å and 2 Na at 2.26 and 2.31 Å", "O3": "2 Si at 1.70 and 1.71 Å (124° apart) and 1 Mo at 2.35 Å"}, "shortest_distances_of_other_pairs_Å": {"Na–Na": 2.96, "Si–Si": 3.01, "Na–Mo": 3.06, "Mo–Si": 3.31, "Na–Si": 3.35}, "lowest_mixture_of_other_formulas": [{"formula": "Na2Si2O5", "space_group": "P2_1/c", "share_of_atoms": 0.45, "formation_energy_eV_per_atom": -2.81, "structure_is_from": "the Materials Project"}, {"formula": "SiO2", "space_group": "P3_221", "share_of_atoms": 0.3, "formation_energy_eV_per_atom": -3.12, "structure_is_from": "the Materials Project"}, {"formula": "Mo2O3", "space_group": "R-3c", "share_of_atoms": 0.25, "formation_energy_eV_per_atom": -1.926, "structure_is_by_analogy": true}], "energy_above_that_mixture_meV_per_atom": 65}, "notes_on_the_results": {"notes": ["Through its 6 O, Na shares edges with 2 Na and 3 Mo, and corners with 6 Si. Through its 6 O, Mo shares edges with 3 Na, and corners with 8 Si. Through its 4 O, Si shares corners with 3 Na, 4 Mo and 2 Si (Si–O–Si 124°).", "Occupations of the d shells' natural orbitals, out of 1 for each spin, with U = 2.7 eV on Mo: Mo, majority 0.99 × 3, 0.28, 0.25 and minority 0.25, 0.21, 0.10, 0.09, 0.07."]}, "run_times": {"relaxation_and_ground_state": ["The learned potential PET-MAD, first guess at the structure, which DFT may not use (20 atoms): 12 s on 4 vCPUs (AMD EPYC).", "Our DFT code, r²SCAN+U single point, 7 runs (20 atoms): from 6 s (30 k-points, light settings) to 21 s (32 k-points, spin-polarised, light settings) on 4 vCPUs, summing to 93 s.", "Our DFT code, r²SCAN+U single point, 11 runs (spin-polarised): from 5 s (40 atoms, 16 k-points, light settings) to 25 s (40 atoms, 96 k-points) on 16 vCPUs, summing to 2.1 min.", "Our DFT code, r²SCAN+U relaxation (20 atoms, 40 k-points, spin-polarised, 7 steps): 14 s on 16 vCPUs (Intel Xeon).", "Our DFT code, r²SCAN+U single point with band energies, 2 runs (40 atoms, 96 k-points, spin-polarised): 55 s (bands at 44 k-points) and 1.8 min (bands at 107 k-points) on 16 vCPUs.", "Together these used 88 vCPU-minutes."]}}